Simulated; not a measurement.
{"formula": "Y5GaAl4", "space_group": "P4/mmm", "property": "plasma frequency and Fermi velocity", "method": {"name": "r²SCAN", "program": "The DFT code and BoltzTraP2 26.3.1", "known_error": "In our tests on 28 metals, its plasma frequencies missed the measured ones by 13% in the median and were mostly too high, most of all in the magnets Fe and FeSn, at 1.7 and 2.6 times the measured."}, "notes": ["BoltzTraP2 interpolated the bands from 1444 irreducible k-points. The sums over the Fermi surface are at 300 K, without spin–orbit coupling. The plasma frequency is Drude's, unscreened. All electrons are taken to have one mean free path λ, which isn't calculated. Correlations that make electrons heavier are left out."], "values": {"plasma_frequency_eV": 3.58, "rms_fermi_velocity_1e5_m_per_s": 5.76, "resistivity_times_mean_free_path_1e-16_ohm_m2": 23.8, "lowest_plasma_frequency_eV": 3.14, "highest_plasma_frequency_eV": 3.78, "resistivity_times_mean_free_path_along_best_axis_1e-16_ohm_m2": 21.7, "resistivity_times_mean_free_path_along_worst_axis_1e-16_ohm_m2": 29.4}, "structure": {"cell": {"a": 3.59, "c": 18.04}, "sites": [["Y", "1a", 0, 0, 0], ["Y", "2g", 0, 0, 0.2005], ["Y", "2g", 0, 0, 0.4021], ["Ga", "1d", 0.5, 0.5, 0.5], ["Al", "2h", 0.5, 0.5, 0.1003], ["Al", "2h", 0.5, 0.5, 0.3009]], "relaxed_in": "r²SCAN", "starting_structure": "a calculated one from the Alexandria database"}, "ground_state": {"method": "r²SCAN", "program": "dft", "energy_above_hull_meV_per_atom": 60, "magnetic_order": "none"}, "notes_on_the_results": {"notes": ["The plasma frequency is 3.78 eV in the ab plane and 3.14 along c, with a root mean square of 3.58. On their own k-mesh, these sums have 0.34 states per eV and atom at the Fermi level.", "The resistivity times λ is 21.7 × 10⁻¹⁶ Ω m² in the ab plane and 29.4 along c, with a harmonic mean of 23.8."]}, "run_times": {"this_property": ["r²SCAN single point with band energies (10 atoms, 256 k-points, bands at 45 k-points): 17 s on 4 vCPUs (AMD EPYC).", "r²SCAN single point with band energies, 8 runs (10 atoms, 256 k-points): from 8 s (bands at 108 k-points) to 25 s (bands at 1,444 k-points) on 16 vCPUs (AMD EPYC), summing to 1.8 min.", "BoltzTraP2, band interpolation and Boltzmann transport, 5 runs (10 atoms): from 6 s (8 bands, 45 irreducible k-points) to 18 s (9 bands, 1,444 irreducible k-points) on 4 vCPUs (AMD EPYC), summing to 43 s.", "Together these used 33 vCPU-minutes."]}}